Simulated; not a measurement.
{"formula": "SrF2", "space_group": "P6_3/mmc", "property": "spin–orbit splittings at the band edges", "method": {"name": "r²SCAN with spin–orbit coupling", "program": "dft", "known_error": "In our tests on 11 semiconductors with no atom heavier than tellurium, r²SCAN's split-off energies were typically 5% under the measured ones (in Carrier and Wei, arXiv:cond-mat/0403409), while its gaps are usually too narrow, and its spin splittings have had only one test against measurement (Sakano et al., arXiv:1205.3005)."}, "notes": ["The bands, and so the gap, were made self-consistent with spin–orbit coupling, with no atom moved.", "The crystal has an inversion, which with time reversal keeps every level twofold, so no band's spins are split.", "The remaining notes are on the crystal's structure and ground state.", "A real form can lie above another if it is made at high pressure or temperature. DFT can also misrank two forms, as r²SCAN puts rutile above anatase, and hcp Co above bcc.", "The gap of a halide in r²SCAN is typically 25 to 35% too narrow, by our tests."], "values": {"r²SCAN_gap_without_the_coupling_eV": 7.03, "r²SCAN_gap_with_the_coupling_eV": 7.03, "valence_top_at": "Γ", "conduction_bottom_at": "Γ", "valence_spin_splitting_meV": 0, "valence_spin_splitting_coefficient_α_eV_Å": 0, "conduction_spin_splitting_meV": 0, "conduction_spin_splitting_coefficient_α_eV_Å": 0}, "structure": {"cell": {"a": 4.125, "c": 5.694}, "sites": [["Sr", "2c", "1/3", "2/3", 0.25], ["F", "2a", 0, 0, 0], ["F", "2d", "1/3", "2/3", 0.75]], "relaxed_in": "r²SCAN", "starting_structure": "a calculated one from the Materials Project"}, "ground_state": {"method": "r²SCAN", "program": "dft", "energy_above_hull_meV_per_atom": 139, "magnetic_order": "none"}, "notes_on_the_results": {"notes": ["Without the coupling, neither edge is a threefold level that lies clear of the other bands, so no split-off energy is given.", "The remaining notes are on the crystal's structure and ground state.", "The crystal lies 139 meV per atom above another structure of this formula, a measured one (COD 9009043) in space group Fm-3m."]}, "run_times": {"this_property": ["r²SCAN+SOC single point with band energies (6 atoms, 144 k-points, with a search for the band edges over many further k-points): 6 s on 16 vCPUs (AMD EPYC)."]}}